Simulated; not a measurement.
{"formula": "Gd3BiO4I4", "space_group": "Amm2", "property": "effective masses", "method": {"name": "r²SCAN+rVV10 without spin–orbit coupling or phonons, as the bare bands' conductivity masses, averaged over each edge's carriers at 300 K", "program": "The DFT code and BoltzTraP2 26.3.1"}, "notes": ["The layers lie in the ab plane.", "A carrier's mass is the harmonic mean over directions.", "The distance to the next band is the least at one k-point, among the states within 0.1 eV of the edge.", "Spin–orbit coupling on its heavy atoms can change the masses markedly.", "The moments are held in their order, which a real crystal may have lost at 300 K. Another order, even of nearly the same energy, can halve or double a heavy mass.", "Values are capped at 50 mₑ. A heavier mass is only rough, and the interpolation's noise can make it far too light.", "The remaining notes are on the crystal's structure and ground state.", "Without spin–orbit coupling, a wide gap in r²SCAN+rVV10 of an oxide of Bi is typically within about 10% of the measured edge of absorption.", "With spin–orbit coupling a gap in r²SCAN+rVV10 is usually too narrow, so it needn't be nearer the real one than the gap without.", "r²SCAN+rVV10 can choose the wrong magnetic order, or give one to a crystal that really has none."], "caution": "Some of these results are doubtful; see the notes after them.", "values": {"electron_mass_mₑ": 4.1, "electron_masses_by_direction_mₑ": {"along a": 1.7, "along b": 10, "along c": 39}, "electron_mass_within_layers_mₑ": 2.9, "electron_density_of_states_mass_mₑ": 6.0, "effective_density_of_conduction_states_at_300_K_per_cm3": 3.7e+20, "distance_to_the_next_conduction_band_of_its_spin_eV": 0.01, "hole_mass_mₑ": 0.84, "hole_masses_by_direction_mₑ": {"along b": 0.39, "along a": 1.0, "along c": "over 50"}, "hole_mass_within_layers_mₑ": 0.56, "hole_density_of_states_mass_mₑ": 2.9, "effective_density_of_valence_states_at_300_K_per_cm3": 1.3e+20, "distance_to_the_next_valence_band_of_its_spin_eV": 0.02}, "structure": {"cell": {"a": 3.966, "b": 7.95, "c": 18.392}, "sites": [["Gd", "2a", 0, 0, 0], ["Gd", "4e", 0.5, 0.2484, 0.1241], ["Bi", "2a", 0, 0, 0.4988], ["O", "2b", 0.5, 0, 0.063], ["O", "2b", 0.5, 0, 0.5629], ["O", "4d", 0, 0.2482, 0.5627], ["I", "2a", 0, 0, 0.2254], ["I", "2a", 0, 0, 0.7244], ["I", "4e", 0.5, 0.2404, 0.8978]], "relaxed_in": "r²SCAN+rVV10", "starting_structure": "a calculated one, made by putting other elements into a structure from the Materials Project or the Crystallography Open Database and relaxing it with the learned potential PET-OMat"}, "ground_state": {"method": "r²SCAN+rVV10", "program": "dft", "energy_above_hull_meV_per_atom": 5, "magnetic_order": "antiferromagnetic", "kind_of_order_is_decided_in_this_method": false}, "notes_on_the_results": {"notes": ["Holes: 0.39 mₑ along b, 1.01 along a and 180 along c, with a harmonic mean of 0.84. Within the layers the mass runs from 0.39 mₑ along b to 1.01 along a, with a harmonic mean of 0.56. Their density-of-states mass, with all bands and valleys, is 2.92 mₑ. At the edge's own wavevector, the next band of its spin lies 0.38 eV lower. Among the states within 0.1 eV of the edge, that vertical distance falls to about 0.02 eV.", "The magnetic cell is twice as large as the crystal's primitive cell. That folds the bands, so the next band can be the same one, brought from another wavevector.", "The remaining notes are on the crystal's structure and ground state.", "The magnetic order is undecided, since the lowest states are too close to rank with confidence.", "The gap depends on the order: in r²SCAN+rVV10 and on the same k-points, another state, with a net moment of 7.0 μB per formula unit, has a gap that is 0.07 eV narrower.", "The ground state's band edges weren't searched for again with spin–orbit coupling, so its gap with that may be too wide."], "on_the_method": {"known_error": "We have no test on magnets or on bands as narrow as its electrons', whose masses depend strongly on the functional, and whose real carriers often hop as small polarons."}}, "run_times": {"this_property": ["r²SCAN+rVV10 single point with band energies, 11 runs (24 atoms, 60 k-points, spin-polarised): from 47 s (bands at 1 k-point) to 6.1 min (bands at 160 k-points) on 16 vCPUs (Intel Xeon), summing to 43 min.", "BoltzTraP2, band interpolation and Boltzmann transport (24 atoms, 66 bands, 705 irreducible k-points): 28 s on 4 vCPUs (AMD EPYC).", "Together these used 11 vCPU-hours."]}}